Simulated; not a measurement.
{"formula": "C6H8Cu2Mo3N6O10", "space_group": "P-1", "property": "Bader charges", "method": {"name": "r²SCAN+rVV10, with Bader's analysis of the density", "program": "our DFT code", "known_error": "In our tests on over 100 crystals, our DFT code's and VASP's mean charges of an element differed by 0.01 e in the median, and by about 0.3 e at most, in perchlorates, where our DFT code's match a calculation with all the electrons."}, "notes": ["Sites are numbered by element in the order of the structure's list, and are given only where an element's atoms differ by 0.05 e or more.", "A Bader charge is not an oxidation state: in a salt it's usually smaller, and in an alloy it also counts how the atoms share the space.", "Our own script averages the atoms' charges, and gives any maximum of the density on a bond between two like atoms of a non-metal or metalloid to those atoms.", "The remaining notes are on the crystal's structure and ground state.", "r²SCAN binds monovalent Cu in oxides too weakly against divalent Cu and the metal, by about 0.1 eV for each Cu atom in our test against measurement. So it makes Cu₂O unstable against CuO and Cu, though the real one is stable.", "r²SCAN+rVV10 puts Cu's and Ag's filled d levels too high, so such a compound's gap is typically 0.6 to 1.1 eV too narrow, and can close."], "values": {"mean_charges_e": {"Cu": 0.81, "Mo": 2.74, "C": 0.83, "O": -1.01, "N": -1.0, "H": 0.16}, "charges_of_unlike_sites_e": {"Cu1": 0.78, "Cu2": 0.84, "C1": 1.08, "C2": 1.07, "C3": 1.1, "C4": 0.33, "C5": 1.08, "C6": 0.33, "O1": -1.08, "O2": -1.13, "O3": -0.98, "O4": -0.95, "O5": -1.12, "O6": -0.9, "O7": -0.92, "O8": -1.16, "O9": -0.88, "O10": -0.99, "N1": -1.3, "N2": -1.3, "N3": -0.89, "N4": -0.79, "N5": -0.81, "N6": -0.9, "H1": 0.21, "H2": 0.15, "H3": 0.18, "H4": 0.15, "H5": 0.09, "H6": 0.23, "H7": 0.11, "H8": 0.13}, "mean_basin_volumes_Å3": {"Cu": 13.4, "Mo": 9.5, "C": 8.4, "O": 15.6, "N": 12.0, "H": 5.3}}, "structure": {"cell": {"a": 8.185, "b": 10.329, "c": 10.433, "alpha": 114.14, "beta": 103.36, "gamma": 91.77}, "sites": [["Cu", "2i", 0.087, 0.3855, 0.465], ["Cu", "2i", 0.3282, 0.6096, 0.0967], ["Mo", "2i", 0.0953, 0.9262, 0.5962], ["Mo", "2i", 0.1829, 0.9336, 0.2466], ["Mo", "2i", 0.4302, 0.1637, 0.5568], ["C", "2i", 0.1654, 0.2814, 0.182], ["C", "2i", 0.1886, 0.5087, 0.2802], ["C", "2i", 0.2181, 0.4804, 0.7794], ["C", "2i", 0.3116, 0.2531, 0.9876], ["C", "2i", 0.3414, 0.6144, 0.7106], ["C", "2i", 0.4802, 0.21, 0.043], ["O", "2i", 0.0272, 0.9971, 0.7792], ["O", "2i", 0.0378, 0.8986, 0.4012], ["O", "2i", 0.1052, 0.7481, 0.5711], ["O", "2i", 0.1471, 0.7491, 0.1463], ["O", "2i", 0.21, 0.1497, 0.4567], ["O", "2i", 0.2764, 0.9952, 0.1475], ["O", "2i", 0.3002, 0.0111, 0.6579], ["O", "2i", 0.3818, 0.9478, 0.396], ["O", "2i", 0.4643, 0.747, 0.5126], ["O", "2i", 0.4643, 0.2825, 0.7404], ["N", "2i", 0.1345, 0.3908, 0.2936], ["N", "2i", 0.228, 0.4975, 0.6598], ["N", "2i", 0.2372, 0.3313, 0.1059], ["N", "2i", 0.2519, 0.477, 0.1671], ["N", "2i", 0.3176, 0.5808, 0.9012], ["N", "2i", 0.3952, 0.6663, 0.8553], ["H", "2i", 0.1406, 0.1691, 0.1558], ["H", "2i", 0.1377, 0.3938, 0.7765], ["H", "2i", 0.1832, 0.6171, 0.3542], ["H", "2i", 0.2237, 0.1569, 0.9104], ["H", "2i", 0.3283, 0.3214, 0.9338], ["H", "2i", 0.3824, 0.6635, 0.6473], ["H", "2i", 0.4642, 0.1446, 0.1003], ["H", "2i", 0.4697, 0.8512, 0.0491]], "relaxed_in": "r²SCAN+rVV10", "starting_structure": "a measured one from the Crystallography Open Database"}, "ground_state": {"method": "r²SCAN+rVV10", "program": "our DFT code", "energy_above_hull_meV_per_atom": 174, "magnetic_order": "none"}, "notes_on_the_results": {"notes": ["The basins leave out 3% of the cell, where the density is under 0.001 electrons per bohr³."]}, "run_times": {"this_property": ["Our DFT code, r²SCAN+rVV10 single point with Bader charges (70 atoms, 60 k-points): 1.9 min on 16 vCPUs (AMD EPYC)."]}}